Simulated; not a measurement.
{"formula": "Ba3Sr2Ca4", "space_group": "C2/m", "property": "plasma frequency and Fermi velocity", "method": {"name": "r²SCAN", "program": "The DFT code and BoltzTraP2 26.3.1", "known_error": "In our tests on 28 metals, its plasma frequencies missed the measured ones by 13% in the median and were mostly too high, most of all in the magnets Fe and FeSn, at 1.7 and 2.6 times the measured."}, "notes": ["BoltzTraP2 interpolated the bands from 1046 irreducible k-points. The sums over the Fermi surface are at 300 K, without spin–orbit coupling. The plasma frequency is Drude's, unscreened. All electrons are taken to have one mean free path λ, which isn't calculated. Correlations that make electrons heavier are left out.", "These are the figures of the magnetic order that is given, and can change much with that order."], "caution": "The crystal's structure or ground state is in some doubt; see the notes after the results.", "structure": {"cell": {"a": 22.042, "b": 4.245, "c": 10.649, "beta": 104.5}, "sites": [["Ba", "2a", 0, 0, 0], ["Ba", "4i", 0.0773, 0, 0.6666], ["Sr", "4i", 0.3275, 0, 0.9829], ["Ca", "4i", 0.2565, 0, 0.3453], ["Ca", "4i", 0.3992, 0, 0.6591]], "relaxed_in": "r²SCAN", "starting_structure": "a calculated one from the Alexandria database"}, "values": {"plasma_frequency_eV": 1.46, "rms_fermi_velocity_1e5_m_per_s": 2.26, "resistivity_times_mean_free_path_1e-16_ohm_m2": 58.4, "lowest_plasma_frequency_eV": 1.39, "highest_plasma_frequency_eV": 1.53, "resistivity_times_mean_free_path_along_best_axis_1e-16_ohm_m2": 52.3, "resistivity_times_mean_free_path_along_worst_axis_1e-16_ohm_m2": 65.1}, "ground_state": {"method": "r²SCAN", "program": "dft", "energy_above_hull_meV_per_atom": 16, "magnetic_order": "ferromagnetic"}, "notes_on_the_results": {"notes": ["The plasma frequency is 1.53 eV along b, 1.45 at 5° from the normal to the bc plane and 1.39 at 5° from c, with a root mean square of 1.46.", "The resistivity times λ is 52.3 × 10⁻¹⁶ Ω m² along b, 59.2 at 16° from a and 65.1 at 16° from the normal to the ab plane, with a harmonic mean of 58.4.", "The mean plasma frequency is 1.15 eV for the majority spin and 0.89 eV for the minority spin, which add in squares. In these sums the two spins have 0.44 and 0.42 states per eV and atom, with root-mean-square velocities of 2.49 and 1.98 × 10⁵ m/s. With one relaxation time, the current's spin polarisation is 25%, in favour of the majority spin.", "The remaining notes are on the crystal's structure and ground state.", "The crystal's relaxation moved far from the starting structure.", "DFT often gives a metal weak moments that the real one lacks, so this one's may not be real."]}, "run_times": {"this_property": ["r²SCAN single point with band energies, 7 runs (9 atoms, 192 k-points, spin-polarised): from 57 s (bands at 60 k-points) to 2.2 min (bands at 1,046 k-points) on 16 vCPUs (AMD EPYC), summing to 10 min.", "BoltzTraP2, band interpolation and Boltzmann transport, 4 runs (9 atoms): from 3 s (16 bands, 60 irreducible k-points) to 9 s (17 bands, 1,046 irreducible k-points) on 4 vCPUs (AMD EPYC), summing to 20 s.", "Together these used 2.7 vCPU-hours."]}}